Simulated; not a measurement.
{"material": "GaSe-type AlSe on HfSe₂, parallel", "series": ["One layer on HfSe₂, parallel, on a common lattice: the upper layer changes", "GaSe-type AlSe on one layer, parallel, on a common lattice: the lower layer changes"], "method": "Plane-wave PAW DFT in VASP, with static nuclei and a dipole correction, for a free-standing stack. It's relaxed in r²SCAN+rVV10 at 380 eV and 12×12 k-points, and again in each of rev-vdW-DF2, optB86b-vdW and LDA, on that method's own lattice. The layers are strained to one lattice, at which their tensions cancel, so there is no moiré. HSE06-D3(BJ) gives single points on the r²SCAN+rVV10 structures, at 350 eV and 9×9 k-points. Levels are generalised Kohn–Sham ones, on the mesh and the lines of symmetry, or for HSE06 on its mesh and at the main method's edges and valleys. Spin–orbit coupling is left out unless it's named, and starts with spin were tried in r²SCAN+rVV10. Each layer's type of structure is assumed, and it may never have been made in that form. The whole upper layer is shifted along the cell's long diagonal, and at each shift only its mean place in the plane is held. Each stacking keeps its symmetry, which in the hollows is threefold. Barriers and stresses are read from a Fourier series through those energies and slopes. Real bilayers switch by moving their walls, so the barrier gives no coercive field. The FFT grids are set by hand, so that compared runs share them, and VASP warns wherever one is under its accurate size.", "definitions": "In the eclipsed stacking the facing anions lie over each other, and the hollow ones are a third and two thirds of the cell's long diagonal from it. A stacking's letters are its planes' sites from the bottom, with capitals for the anions and a space between layers. Two layers are parallel if the sites run the same way from the first plane of each to its second. The binding energy is against the layers alone on the same lattice, per area of one interface, and a spacing is between the facing planes of atoms. The potential's step is the electrostatic potential in the vacuum above less that below, and so is positive where the dipole points up. An electron's vacuum level is that much higher below than above. The polarisation is the dipole per area, which is ε₀ times the step. The moved electrons are those that cross the middle of a gap as the layers are put together.", "known_errors": ["Against measurements, r²SCAN+rVV10's mean absolute error, as a share of their mean, is 16% for the steps of BN's and four dichalcogenides' parallel stacks of 2 to 6 layers (chiefly Wang et al., arXiv:2108.07659, and Cao et al., arXiv:2407.20303; 14 values, mostly too low; 18% in changes between like cases, with 13 of 16 the right way; mark met); 2.8% for a BN bilayer's steps up to 1.7 GPa (arXiv:2609.30491; 5 values, mostly too high; 13% in changes between like cases, with 10 of 10 the right way; mark met); 6% for the splittings at K between the layers of WSe₂ (2 values; 36% in changes between like cases, with 1 of 1 the right way; mark met); 7% for bilayers' shear modes (10 values, mostly too low; 29% in changes between like cases, with 4 of 4 the right way; mark met); 6% for their breathing modes (7 values, mostly too low; 48% in changes between like cases, with 5 of 5 the right way; mark met); 51% for a shear wall's width in WS₂ (Weston et al., arXiv:1911.12664, who don't define it; 1 value, too high; mark missed); 0.3% for hexagonal layers' lattice constants, against their bulk crystals' (11 values, mostly too high; 2.2% in changes between like cases, with 53 of 53 the right way; mark met); 1.6% for the distances between layers' middles, against their bulk crystals' (13 values, mostly too high; 3.4% in changes between like cases, with 67 of 67 the right way; mark met). The marks are our own, and were set beforehand.", "Barriers and binding energies weren't checked against measurements. In an early sample of these bilayers, the bridge's energy differs from the RPA's by 6% (40 cases, and 30% at worst) in r²SCAN+rVV10, and by 77% (40 cases, mostly above, and 124% at worst) in HSE06-D3(BJ). Neither the RPA nor HSE06-D3(BJ) has its own spacings, on which that energy depends steeply.", "The LDA has no long-range dispersion. Its binding energies in an early sample of bilayers differ from r²SCAN+rVV10's by 34% (144 cases, mostly below, and 50% at worst).", "In an early sample, Quantum ESPRESSO differs from VASP by 7% (47 cases, mostly below, and at worst −9.9 against +1.9 mV) in the step, and 11% (56 cases, mostly below, and 18% at worst) in the bridge's energy. Each such percentage is the sum of the differences' sizes over the sum of the values'. A later case can differ by more than the sample's worst.", "A Janus layer's own step differs between the codes through Quantum ESPRESSO's potentials, which were made for PBE. In one MoSSe layer its step is 11% under VASP's with PseudoDojo's and 5% over with SG15's, while harder potentials move VASP's by under 2%.", "Band edges and gaps weren't checked against measurements. These methods' gaps, HSE06's included, are usually under a free layer's quasiparticle gap."], "layers_from_the_bottom": [{"layer": "HfSe₂", "structure": "octahedral (T)", "r²SCAN+rVV10": {"own_lattice_constant_A": 3.748, "strain_percent": -0.1, "size_of_its_own_step_V": 0.0}}, {"layer": "GaSe-type AlSe", "structure": "of GaSe's type", "r²SCAN+rVV10": {"own_lattice_constant_A": 3.741, "strain_percent": 0.09, "size_of_its_own_step_V": 0.0}}], "symmetry": "The two hollow stackings aren't related by symmetry, so they can differ in energy, and their dipoles needn't be opposite.", "lattice_constant_A": {"r²SCAN+rVV10": 3.745, "rev-vdW-DF2": 3.745, "optB86b-vdW": 3.74, "LDA": 3.685}, "binding_energy_in_the_lower_hollow_meV_per_A2": {"r²SCAN+rVV10": 15.88, "LDA": 11.14}, "stackings": {"first hollow": {"sites": "AbC AbbA", "spacing_A": {"r²SCAN+rVV10": 3.23, "rev-vdW-DF2": 3.112, "optB86b-vdW": 3.121, "LDA": 2.976}, "potential's_step_mV": {"r²SCAN+rVV10": 90.5, "rev-vdW-DF2": 102.0, "optB86b-vdW": 102.2, "LDA": 149.6, "HSE06-D3(BJ)": 53.9}, "upward_force_left_on_the_upper_layer_eV_per_A_per_cell": {"HSE06-D3(BJ)": -0.103}, "electrons_moved_up_1e12_per_cm2": {"r²SCAN+rVV10": [-1.88]}, "shear_mode_of_rigid_layers_per_cm": {"r²SCAN+rVV10": 14.7, "optB86b-vdW": 15.9, "LDA": 17.2}, "breathing_mode_of_rigid_layers_per_cm": {"r²SCAN+rVV10": 27.7, "rev-vdW-DF2": 29.5, "optB86b-vdW": 29.2, "LDA": 30.7}, "gap_eV": {"r²SCAN+rVV10": 0.919, "rev-vdW-DF2": 0.529, "optB86b-vdW": 0.523, "LDA": 0.326, "HSE06": 1.266}, "valence_and_conduction_edges_against_the_vacuum_above_eV": {"r²SCAN+rVV10": [-5.817, -4.899], "rev-vdW-DF2": [-5.615, -5.085], "optB86b-vdW": [-5.567, -5.044], "LDA": [-5.478, -5.153], "HSE06": [-6.043, -4.777]}, "their_places": {"r²SCAN+rVV10": ["Γ, with 100% and 0% on the layers from the bottom", "M, with 99% and 1% on the layers from the bottom"], "rev-vdW-DF2 with spin–orbit coupling": ["Γ, with 100% and 0% on the layers from the bottom", "M, with 99% and 1% on the layers from the bottom"], "HSE06": ["Γ, with 100% and 0% on the layers from the bottom", "M, with 100% and 0% on the layers from the bottom"]}}, "second hollow": {"sites": "AbC BccB", "energy_over_the_first_hollow_meV_per_cell": {"r²SCAN+rVV10": 11.12, "LDA": 20.95, "HSE06-D3(BJ)": 19.43}, "spacing_A": {"r²SCAN+rVV10": 3.318, "rev-vdW-DF2": 3.235, "optB86b-vdW": 3.239, "LDA": 3.127}, "potential's_step_mV": {"r²SCAN+rVV10": 30.5, "rev-vdW-DF2": 31.7, "optB86b-vdW": 31.1, "LDA": 51.5, "HSE06-D3(BJ)": 5.8}, "upward_force_left_on_the_upper_layer_eV_per_A_per_cell": {"HSE06-D3(BJ)": -0.096}, "electrons_moved_up_1e12_per_cm2": {"r²SCAN+rVV10": [-0.74]}, "shear_mode_of_rigid_layers_per_cm": {"r²SCAN+rVV10": 11.6, "optB86b-vdW": 11.4, "LDA": 11.0}, "breathing_mode_of_rigid_layers_per_cm": {"r²SCAN+rVV10": 28.1, "rev-vdW-DF2": 29.0, "optB86b-vdW": 28.9, "LDA": 29.2}, "gap_eV": {"r²SCAN+rVV10": 0.915, "rev-vdW-DF2": 0.526, "optB86b-vdW": 0.519, "LDA": 0.321, "HSE06": 1.264}, "valence_and_conduction_edges_against_the_vacuum_above_eV": {"r²SCAN+rVV10": [-5.864, -4.949], "rev-vdW-DF2": [-5.665, -5.139], "optB86b-vdW": [-5.619, -5.1], "LDA": [-5.547, -5.226], "HSE06": [-6.08, -4.815]}, "their_places": {"r²SCAN+rVV10": ["Γ, with 100% and 0% on the layers from the bottom", "M, with 100% and 0% on the layers from the bottom"], "rev-vdW-DF2 with spin–orbit coupling": ["Γ, with 100% and 0% on the layers from the bottom", "M, with 100% and 0% on the layers from the bottom"], "HSE06": ["Γ, with 100% and 0% on the layers from the bottom", "M, with 100% and 0% on the layers from the bottom"]}}, "bridge": {"sites": "midway between the hollows", "energy_over_the_first_hollow_meV_per_cell": {"r²SCAN+rVV10": 18.59, "LDA": 24.54, "HSE06-D3(BJ)": 30.91}, "spacing_A": {"r²SCAN+rVV10": 3.38, "LDA": 3.159}, "potential's_step_mV": {"r²SCAN+rVV10": 71.0, "LDA": 117.2, "HSE06-D3(BJ)": 40.4}, "upward_force_left_on_the_upper_layer_eV_per_A_per_cell": {"HSE06-D3(BJ)": -0.098}}, "eclipsed": {"sites": "AbC CaaC", "energy_over_the_first_hollow_meV_per_cell": {"r²SCAN+rVV10": 70.31, "LDA": 67.96, "HSE06-D3(BJ)": 113.86}, "spacing_A": {"r²SCAN+rVV10": 3.853, "rev-vdW-DF2": 3.735, "optB86b-vdW": 3.735, "LDA": 3.648}, "potential's_step_mV": {"r²SCAN+rVV10": 104.3, "rev-vdW-DF2": 128.3, "optB86b-vdW": 125.2, "LDA": 168.4, "HSE06-D3(BJ)": 75.0}, "upward_force_left_on_the_upper_layer_eV_per_A_per_cell": {"HSE06-D3(BJ)": -0.089}}}, "sliding_between_the_hollows": {"change_in_the_step_from_the_first_to_the_second_mV": {"r²SCAN+rVV10": -59.9, "rev-vdW-DF2": -70.2, "optB86b-vdW": -71.1, "LDA": -98.0, "HSE06-D3(BJ)": -48.2}, "half_the_change_in_polarisation_pC_per_m": {"r²SCAN+rVV10": 0.265, "rev-vdW-DF2": 0.311, "optB86b-vdW": 0.315, "LDA": 0.434, "HSE06-D3(BJ)": 0.213}, "methods_agree_on_that_change's_sign": "yes", "methods_agree_on_the_lower_hollow": "yes", "barrier_from_the_lower_hollow_meV_per_cell": {"r²SCAN+rVV10": 18.99, "LDA": 26.01}, "barrier_from_the_lower_hollow_meV_per_A2": {"r²SCAN+rVV10": 1.563, "LDA": 2.211}, "barrier_from_the_higher_hollow_meV_per_cell": {"r²SCAN+rVV10": 7.87, "LDA": 5.06}, "largest_shear_stress_out_of_the_lower_hollow_MPa": {"r²SCAN+rVV10": 335.0, "LDA": 451.0}}, "r²SCAN+rVV10_along_the_long_diagonal": {"shift_from_the_eclipsed_stacking_A": [0.0, 1.081, 2.162, 2.702, 3.243, 3.783, 4.324, 5.405], "energy_meV_per_cell": [70.31, 44.48, 0.0, 9.62, 18.59, 16.33, 11.12, 45.81], "spacing_A": [3.853, 3.578, 3.23, 3.288, 3.38, 3.366, 3.318, 3.597], "potential's_step_mV": [104.3, 101.8, 90.5, 87.1, 71.0, 47.1, 30.5, 85.8]}, "r²SCAN+rVV10_structure_in_the_first_hollow": {"cell_A": [[3.2429, -1.8723, 0.0], [3.2429, 1.8723, 0.0], [0.0, 0.0, 26.0]], "fractional_positions": {"Se": "0.0000 0.0000 0.2838; 0.6667 0.6667 0.4038; 0.0000 0.0000 0.5281; 0.0000 0.0000 0.7152", "Hf": "0.3333 0.3333 0.3438", "Al": "0.3333 0.3333 0.5721; 0.3333 0.3333 0.6712"}}, "run_times": ["r²SCAN+rVV10 relaxation in VASP, 15 runs (3 to 7 atoms): 76 to 486 s each on 8 vCPUs (AMD EPYC, Intel Xeon).", "r²SCAN+rVV10 relaxation in VASP, 5 runs (7 atoms): 251 to 429 s each on 16 vCPUs (AMD EPYC).", "r²SCAN+rVV10 single point and bands in VASP, 2 runs (7 atoms): 167 to 196 s each on 16 vCPUs (AMD EPYC).", "r²SCAN+rVV10 single points in VASP, 2 runs (7 atoms): 522 to 567 s each on 8 vCPUs (AMD EPYC).", "rev-vdW-DF2 relaxation in VASP, 18 runs (3 to 7 atoms): 29 to 521 s each on 8 vCPUs (AMD EPYC, Intel Xeon).", "rev-vdW-DF2 single point and bands in VASP, 2 runs (7 atoms): 99 to 111 s each on 8 vCPUs (AMD EPYC).", "rev-vdW-DF2 single point and bands with spin–orbit coupling in VASP, 2 runs (7 atoms): 236 to 598 s each on 16 vCPUs (AMD EPYC, Intel Xeon).", "rev-vdW-DF2 single points in VASP, 2 runs (7 atoms): 285 to 335 s each on 8 vCPUs (AMD EPYC).", "optB86b-vdW relaxation in VASP, 18 runs (3 to 7 atoms): 23 to 501 s each on 8 vCPUs (AMD EPYC, Intel Xeon).", "optB86b-vdW single point and bands in VASP, 2 runs (7 atoms): 100 to 101 s each on 8 vCPUs (AMD EPYC, Intel Xeon).", "optB86b-vdW single points in VASP, 2 runs (7 atoms): 200 to 538 s each on 8 vCPUs (AMD EPYC).", "LDA relaxation in VASP, 18 runs (3 to 7 atoms): 21 to 467 s each on 8 vCPUs (AMD EPYC, Intel Xeon).", "LDA single point and bands in VASP, 2 runs (7 atoms): 123 to 193 s each on 8 vCPUs (AMD EPYC).", "LDA single points in VASP, 2 runs (7 atoms): 240 to 277 s each on 8 vCPUs (AMD EPYC).", "HSE06-D3(BJ) single point in VASP, 4 runs (7 atoms): 960 to 1,421 s each on 32 vCPUs (AMD EPYC).", "r²SCAN+rVV10 single points with spin in VASP, 2 runs (7 atoms): 194 to 207 s each on 8 vCPUs (AMD EPYC).", "r²SCAN+rVV10 single points of the layers, together and alone, in VASP, 2 runs (7 atoms): 160 to 167 s each on 8 vCPUs (AMD EPYC).", "r²SCAN+rVV10 relaxation in VASP (7 atoms): 298 s on 32 vCPUs (AMD EPYC)."]}